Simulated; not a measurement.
{"material": "amorphous SiO₂/largely crystalline HfO₂ with an oxide layer of 75% Pb and 25% V", "family": "dipole layers between amorphous silica and largely crystalline hafnia", "design": {"dopant": "Pb", "codopant": "V", "share": 25}, "added_cations_1e14_per_cm2": {"Pb": 5.44, "V": 1.81}, "method": "Learned potentials made this structure. NEP89 quenched the two films, and PET-MAD relaxed them, and then, with every mass set to 25 u, melted the middle of the stack at 5000 K, held it at 3200 K for 4.5 ps, cooled it to 1400 K in 9 ps and then to 100 K, and relaxed it. r²SCAN at 500 eV (PAW, Γ point, dipole correction) then relaxed it for up to 12 steps, towards 0.12 eV/Å. Atoms tagged 0 stayed where the potentials put them, and those tagged 2 moved as one body. The undoped stacks' and crystalline oxides' values were calculated beforehand in the DFT code, with the same PAW files. A threshold shift is the vacuum step of a blank, which is the same stack with a layer of HfO₂, less this stack's.", "check_against_measurements": "This method missed its check: for six elements, differences between mean shifts were 0.32 V off, where 0.25 was allowed and predicting no change gives 0.44. That supports a large change's direction, and not its size. The other quantities are unchecked. No measured shift was compared for Pb. No measured shift was compared for V.", "limits": "There is no silicon channel, gate metal or fixed charge, and the layer was put at the interface by hand. The potentials have no explicit long-range electrostatics. PET-MAD's energies favour large dipoles more than r²SCAN's do, so it probably exaggerates differences between layers. The slab's free faces can set its gap. The melt's height is fixed by an assumed volume for each oxide, which the added thickness mostly repeats.", "note": "This is one small glass. Its step scatters from glass to glass by 0.6 to 1.2 V, depending on the layer, so only the mean of many is a prediction. A state's shares are as the DFT code divides it among the atoms, and another division would give other shares.", "zero_of_the_shifts": "The blank only adds HfO₂ to HfO₂, which should shift nothing, yet its vacuum step lies 0.26 ± 0.05 V from that of the stack with no layer, for an unknown cause. So the zero of these shifts is unsure by about that much, and those from the blank were mostly more negative than the measured ones.", "threshold_shift_of_all_cells_V": {"mean": -0.784, "standard_error": 0.07, "cells": 127, "mean_from_the_stack_with_no_layer": -0.523}, "r2SCAN": {"vacuum_step_hafnia_less_silica_eV": -0.953, "slab_gap_eV": 2.698, "highest_filled_state_shares": {"Si": 0.0, "O": 0.67, "Hf": 0.05, "Pb": 0.26, "V": 0.01}, "lowest_empty_state_shares": {"Si": 0.01, "O": 0.29, "Hf": 0.03, "Pb": 0.01, "V": 0.66}, "threshold_shift_V": -0.443, "largest_force_left_eV_per_angstrom": 0.105, "dopants": {"Pb": {"effective_coordination_number": 3.13, "oxygen_bond_angstrom": 2.308, "share_of_its_oxygens_on_Si": 0.35, "share_of_its_oxygens_on_Hf": 0.53}, "V": {"effective_coordination_number": 3.89, "oxygen_bond_angstrom": 1.711, "share_of_its_oxygens_on_Si": 0.12, "share_of_its_oxygens_on_Hf": 0.5}}, "Si_O_Si_bridges": 43, "oxygens_on_one_Si": 10, "O_O_bonds": 0}, "structure_from_the_learned_potentials": {"cell_angstrom": [10.5, 10.5, 30.0], "elements": "Si O O Si O O O O O O O O O O Si O O O O Si O Si O Si O O O Si O O Si O Si Si O O O O O Si O O Si Si Si Si Si O O O O O O Si Si O O O Si Si Si Si O O O O O O Si Si O O O O Hf O O Hf Hf O O Hf O O O O O Hf Hf O O Hf Hf O O Hf O O O O O Hf O O O Hf Hf Hf O O Hf O O O Hf O O O O O O O O Hf O Hf Hf Hf Hf O O O O O O O O Hf Hf Hf Hf O O O O Pb Pb O V O Pb Pb O V O Pb O O O O Pb O O", "tags": "1001111100110100100000001010110110011001000101000001100100111100111110012212212222211111122211212111212122211212122211221122112121112212122211111111111111111111111", "positions_angstrom": [[5.982, 5.53, 10.0], [6.033, 1.217, 6.467], [3.886, 8.082, 8.783], [3.944, 4.588, 11.785], [3.332, 3.165, 12.267], [1.116, 6.784, 12.421], [10.258, 0.382, 9.996], [7.56, 5.218, 10.383], [4.447, 2.524, 8.194], [1.002, 2.716, 5.431], [9.949, 2.442, 14.599], [9.019, 6.72, 12.08], [8.086, 0.843, 8.153], [1.582, 7.717, 9.967], [3.244, 1.565, 8.724], [6.092, 9.52, 8.0], [2.89, 5.573, 11.006], [9.304, 9.105, 8.202], [6.905, 5.936, 6.196], [1.547, 9.244, 6.034], [5.449, 5.414, 8.446], [9.769, 4.477, 8.663], [0.288, 3.91, 7.563], [2.596, 6.413, 6.157], [9.288, 0.857, 12.525], [10.462, 9.365, 5.755], [8.17, 9.928, 10.515], [6.982, 0.121, 7.17], [7.236, 3.739, 16.372], [5.193, 4.294, 10.783], [2.14, 1.703, 6.045], [10.165, 7.816, 14.319], [3.934, 10.034, 14.925], [4.805, 9.402, 8.97], [7.857, 9.764, 6.101], [9.039, 3.174, 9.253], [3.26, 8.132, 11.896], [8.753, 5.523, 7.973], [1.642, 5.239, 5.559], [10.49, 1.321, 13.562], [5.622, 3.816, 6.295], [9.032, 7.354, 6.138], [8.516, 5.862, 6.409], [9.543, 10.265, 11.362], [4.952, 2.414, 6.643], [2.559, 1.841, 11.741], [9.152, 8.893, 6.567], [4.192, 6.049, 6.138], [2.104, 0.169, 5.493], [2.278, 7.878, 5.452], [9.487, 4.816, 5.548], [2.607, 2.008, 10.131], [10.315, 9.02, 11.983], [5.515, 5.344, 6.81], [2.284, 7.912, 8.535], [5.046, 9.61, 10.618], [2.138, 6.531, 7.712], [2.01, 1.713, 7.681], [8.962, 10.374, 9.11], [2.241, 7.029, 11.277], [10.242, 7.59, 12.739], [9.051, 5.334, 11.158], [3.814, 0.082, 8.561], [1.738, 9.137, 7.638], [10.209, 5.382, 10.0], [9.121, 4.057, 12.112], [5.68, 6.884, 10.782], [3.169, 0.366, 11.951], [4.066, 9.539, 11.934], [0.465, 4.179, 5.973], [3.65, 2.209, 5.696], [4.65, 9.524, 13.485], [7.323, 10.137, 24.503], [2.075, 3.126, 24.52], [7.335, 8.515, 20.277], [2.075, 10.13, 24.508], [4.518, 6.623, 24.569], [10.31, 9.818, 19.253], [5.948, 3.126, 23.029], [9.762, 3.13, 24.566], [7.322, 3.133, 24.496], [0.702, 10.131, 23.037], [9.764, 6.633, 24.56], [5.572, 2.53, 14.872], [8.037, 0.936, 16.349], [0.269, 0.146, 14.67], [5.998, 3.184, 20.844], [4.838, 3.394, 19.069], [7.409, 4.844, 20.357], [2.075, 6.633, 24.519], [4.519, 3.121, 24.564], [0.704, 3.132, 23.046], [2.221, 4.767, 20.452], [8.461, 2.916, 20.197], [10.088, 4.881, 22.751], [6.18, 1.424, 16.542], [2.111, 8.378, 22.557], [0.766, 10.212, 20.976], [3.258, 0.106, 19.801], [6.171, 1.738, 18.597], [7.359, 8.38, 22.552], [0.176, 6.702, 18.923], [10.086, 8.382, 22.745], [0.363, 1.385, 18.996], [2.114, 4.883, 22.564], [8.617, 8.381, 24.134], [3.367, 1.373, 24.142], [7.134, 1.33, 20.355], [1.29, 8.429, 18.987], [7.361, 4.888, 22.548], [1.957, 1.334, 20.426], [4.518, 10.123, 24.567], [1.073, 6.437, 20.818], [9.764, 10.131, 24.56], [8.614, 1.381, 24.131], [7.358, 1.382, 22.545], [9.75, 3.144, 17.192], [6.581, 6.64, 20.898], [10.087, 1.384, 22.747], [4.831, 1.374, 22.745], [3.256, 1.019, 14.719], [6.272, 4.814, 18.732], [4.836, 4.877, 22.754], [3.367, 8.373, 24.142], [3.857, 5.238, 19.449], [0.73, 8.681, 15.795], [8.614, 4.881, 24.134], [9.991, 1.299, 16.405], [5.949, 10.127, 23.034], [0.814, 3.219, 20.9], [1.62, 1.686, 16.697], [0.427, 7.073, 16.899], [2.111, 1.386, 22.557], [4.835, 8.375, 22.751], [3.257, 2.901, 20.196], [7.324, 6.632, 24.513], [10.332, 9.886, 17.149], [0.705, 6.632, 23.042], [5.954, 6.627, 23.039], [3.37, 4.874, 24.147], [10.102, 3.388, 19.132], [6.389, 8.266, 18.662], [2.47, 3.675, 15.172], [1.102, 4.793, 18.756], [7.103, 4.898, 13.975], [5.038, 6.717, 17.968], [6.219, 6.942, 12.921], [9.243, 8.031, 19.582], [2.957, 2.279, 15.944], [9.126, 5.287, 19.399], [3.147, 8.519, 20.331], [7.785, 2.69, 10.934], [8.43, 10.43, 19.795], [6.142, 4.146, 15.167], [6.145, 10.117, 20.944], [9.29, 4.526, 15.281], [2.727, 9.002, 15.387], [5.134, 10.293, 15.99], [4.194, 2.602, 17.205], [4.403, 5.396, 13.123], [3.032, 5.819, 14.897], [5.001, 5.289, 15.832], [1.156, 1.796, 12.546]]}, "structure_after_r2SCAN": {"cell_angstrom": [10.5, 10.5, 30.0], "elements": "Si O O Si O O O O O O O O O O Si O O O O Si O Si O Si O O O Si O O Si O Si Si O O O O O Si O O Si Si Si Si Si O O O O O O Si Si O O O Si Si Si Si O O O O O O Si Si O O O O Hf O O Hf Hf O O Hf O O O O O Hf Hf O O Hf Hf O O Hf O O O O O Hf O O O Hf Hf Hf O O Hf O O O Hf O O O O O O O O Hf O Hf Hf Hf Hf O O O O O O O O Hf Hf Hf Hf O O O O Pb Pb O V O Pb Pb O V O Pb O O O O Pb O O", "tags": "1001111100110100100000001010110110011001000101000001100100111100111110012212212222211111122211212111212122211212122211221122112121112212122211111111111111111111111", "positions_angstrom": [[6.047, 5.58, 9.97], [6.033, 1.217, 6.467], [3.886, 8.082, 8.783], [4.033, 4.641, 11.768], [3.466, 3.196, 12.225], [1.204, 6.838, 12.427], [10.288, 0.441, 9.923], [7.623, 5.294, 10.404], [4.447, 2.524, 8.194], [1.002, 2.716, 5.431], [10.083, 2.59, 14.469], [9.124, 6.833, 12.021], [8.086, 0.843, 8.153], [1.614, 7.735, 9.982], [3.244, 1.565, 8.724], [6.092, 9.52, 8.0], [2.967, 5.613, 10.988], [9.304, 9.105, 8.202], [6.905, 5.936, 6.196], [1.547, 9.244, 6.034], [5.449, 5.414, 8.446], [9.769, 4.477, 8.663], [0.288, 3.91, 7.563], [2.596, 6.413, 6.157], [9.37, 0.93, 12.469], [10.462, 9.365, 5.755], [8.234, 9.945, 10.53], [6.982, 0.121, 7.17], [7.394, 3.833, 16.094], [5.29, 4.352, 10.78], [2.14, 1.703, 6.045], [10.253, 8.001, 14.249], [4.108, 10.233, 14.82], [4.805, 9.402, 8.97], [7.857, 9.764, 6.101], [9.025, 3.196, 9.279], [3.343, 8.177, 11.895], [8.753, 5.523, 7.973], [1.642, 5.239, 5.559], [10.589, 1.441, 13.458], [5.622, 3.816, 6.295], [9.032, 7.354, 6.138], [8.516, 5.862, 6.409], [9.632, 10.33, 11.315], [4.952, 2.414, 6.643], [2.648, 1.904, 11.702], [9.152, 8.893, 6.567], [4.192, 6.049, 6.138], [2.104, 0.169, 5.493], [2.278, 7.878, 5.452], [9.487, 4.816, 5.548], [2.638, 2.073, 10.104], [10.463, 9.106, 11.899], [5.515, 5.344, 6.81], [2.284, 7.912, 8.535], [5.102, 9.649, 10.589], [2.138, 6.531, 7.712], [2.01, 1.713, 7.681], [8.976, 10.386, 9.098], [2.326, 7.067, 11.276], [10.346, 7.696, 12.69], [9.124, 5.42, 11.142], [3.814, 0.082, 8.561], [1.738, 9.137, 7.638], [10.256, 5.402, 9.963], [9.227, 4.165, 12.124], [5.735, 6.968, 10.674], [3.186, 0.395, 11.888], [4.126, 9.601, 11.899], [0.465, 4.179, 5.973], [3.65, 2.209, 5.696], [4.793, 9.65, 13.4], [7.638, 10.414, 24.24], [2.39, 3.402, 24.258], [7.608, 8.795, 20.025], [2.39, 10.407, 24.246], [4.834, 6.899, 24.307], [10.574, 10.058, 19.065], [6.263, 3.403, 22.766], [10.078, 3.406, 24.304], [7.638, 3.41, 24.234], [1.018, 10.408, 22.774], [10.079, 6.91, 24.298], [5.716, 2.705, 14.594], [8.255, 1.107, 16.156], [0.438, 0.297, 14.556], [6.269, 3.469, 20.572], [5.115, 3.675, 18.793], [7.669, 5.118, 20.099], [2.39, 6.91, 24.256], [4.834, 3.397, 24.302], [1.02, 3.409, 22.783], [2.519, 5.039, 20.191], [8.731, 3.187, 19.966], [10.403, 5.157, 22.488], [6.426, 1.675, 16.319], [2.426, 8.655, 22.294], [1.1, 10.478, 20.724], [3.526, 0.402, 19.476], [6.426, 2.01, 18.347], [7.674, 8.657, 22.289], [0.43, 6.946, 18.72], [10.401, 8.659, 22.482], [0.599, 1.642, 18.75], [2.429, 5.16, 22.301], [8.932, 8.658, 23.871], [3.682, 1.65, 23.879], [7.402, 1.603, 20.101], [1.561, 8.683, 18.719], [7.676, 5.165, 22.285], [2.241, 1.616, 20.156], [4.833, 10.4, 24.304], [1.375, 6.709, 20.569], [10.079, 10.408, 24.297], [8.929, 1.658, 23.868], [7.673, 1.658, 22.282], [9.945, 3.394, 16.991], [6.846, 6.916, 20.633], [10.402, 1.661, 22.484], [5.146, 1.651, 22.482], [3.441, 1.211, 14.532], [6.555, 5.099, 18.456], [5.152, 5.154, 22.491], [3.682, 8.649, 23.88], [4.129, 5.516, 19.152], [0.905, 8.885, 15.665], [8.93, 5.157, 23.871], [10.194, 1.512, 16.294], [6.264, 10.403, 22.772], [1.111, 3.488, 20.643], [1.838, 1.906, 16.502], [0.641, 7.24, 16.703], [2.426, 1.662, 22.294], [5.15, 8.651, 22.489], [3.545, 3.18, 19.918], [7.64, 6.909, 24.25], [10.514, 10.09, 16.994], [1.02, 6.908, 22.779], [6.269, 6.904, 22.776], [3.685, 5.151, 23.884], [10.368, 3.659, 18.913], [6.748, 8.515, 18.37], [2.609, 3.876, 14.96], [1.372, 5.052, 18.521], [7.191, 5.101, 13.734], [5.342, 7.005, 17.714], [6.302, 7.101, 12.796], [9.526, 8.292, 19.413], [3.16, 2.5, 15.731], [9.388, 5.549, 19.16], [3.426, 8.813, 20.024], [7.838, 2.769, 11.031], [8.697, 10.707, 19.548], [6.267, 4.314, 14.922], [6.416, 10.393, 20.678], [9.461, 4.694, 15.045], [2.908, 9.212, 15.296], [5.318, 10.538, 15.853], [4.417, 2.86, 16.954], [4.499, 5.483, 13.075], [3.178, 6.025, 14.864], [5.183, 5.445, 15.687], [1.217, 1.919, 12.426]]}, "run_times": ["melt and quench of 2 cells with the learned potential PET-MAD, 64 runs (163 atoms): 3,244 to 5,828 s each on 4 vCPUs (AMD EPYC, Intel Xeon).", "r²SCAN relaxation, 127 runs (163 atoms): 108 to 819 s each on 16 vCPUs (AMD EPYC, Intel Xeon).", "HSE06 single point, 4 runs (163 atoms): 756 to 891 s each on 16 vCPUs (AMD EPYC)."]}